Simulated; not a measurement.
{"formula": "MoPd5Cu4", "space_group": "P4/mmm", "property": "Bader charges", "method": {"name": "r²SCAN, with Bader's analysis of the density", "program": "our DFT code", "known_error": "In our tests on over 100 crystals, our DFT code's and VASP's mean charges of an element differed by 0.01 e in the median, and by about 0.3 e at most, in perchlorates, where our DFT code's match a calculation with all the electrons."}, "notes": ["Sites are numbered by element in the order of the structure's list, and are given only where an element's atoms differ by 0.05 e or more.", "A Bader charge is not an oxidation state: in a salt it's usually smaller, and in an alloy it also counts how the atoms share the space.", "Our own script averages the atoms' charges, and gives any maximum of the density on a bond between two like atoms of a non-metal or metalloid to those atoms.", "Electrons between the atoms, as in an electride, count as an atom's unless the density has a maximum there."], "structure": {"cell": {"a": 2.782, "c": 17.555}, "sites": [["Mo", "1a", 0, 0, 0], ["Pd", "1d", 0.5, 0.5, 0.5], ["Pd", "2h", 0.5, 0.5, 0.109], ["Pd", "2h", 0.5, 0.5, 0.3058], ["Cu", "2g", 0, 0, 0.2095], ["Cu", "2g", 0, 0, 0.403]], "relaxed_in": "r²SCAN", "starting_structure": "a calculated one from the Alexandria database"}, "values": {"mean_charges_e": {"Mo": 0.74, "Pd": -0.33, "Cu": 0.23}, "charges_of_unlike_sites_e": {"Pd1": -0.26, "Pd2": -0.45, "Pd3": -0.26}, "mean_basin_volumes_Å3": {"Mo": 13.9, "Pd": 15.6, "Cu": 11.0}}, "ground_state": {"method": "r²SCAN", "program": "our DFT code", "energy_above_hull_meV_per_atom": 17, "magnetic_order": "none"}, "run_times": {"this_property": ["Our DFT code, r²SCAN single point with Bader charges (10 atoms, 676 k-points): 37 s on 4 vCPUs (AMD EPYC)."]}}